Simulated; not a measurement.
{"series": "H₂ molecules in amorphous InGaZnO₄ (cooled at 270 K/ps)", "what_changes": "the site", "about": "These values are gathered from the members' own records, and the series may have further members that aren't given here. A pair of members is compared in the methods that have both. The methods disagree on it if two put it in opposite orders, each by more than any stated margin, and it's otherwise too close to tell if one is within that margin. Signs are counted likewise. A percentage is null where the mean size is within the margin. Agreement between methods doesn't show that they're right.", "quantities": [{"quantity": "the formation energy at charge 0, where H₂ stays whole, in eV", "methods_and_checks": ["Plane-wave PAW DFT, in periodic amorphous cells of about 72 metal atoms that a learned potential quenched and r²SCAN relaxed. r²SCAN found the structures, and the hybrids are single points there. DD-PBE0 has 1/ε∞ of exact exchange, and HISS is a double range-separated hybrid. \"HSE06, relaxed\" is no single point, but has each structure converged again in HSE06. At each charge DFT relaxed starting structures about the site, and for a full shell that stayed there a learned potential proposed more. The lowest form at the site was taken, which needn't be the lowest in the cell. Where hops were searched, it then settled, step by step, into any lower minimum that it reaches with its electrons kept, either over less than 0.2 eV or, if that minimum is no hop away, by a way no higher than its lowest hop. Values are for the settled form unless they say otherwise. Only intact H₂ was searched, and a split pair may lie lower. Its turning is treated as a harmonic vibration, which is crude in a wide void. A formation energy has the Fermi level at the conduction edge, counts O from ½O₂ and H from ½H₂ at rest, and has Kumagai and Oba's correction for a charge's images. A level (q/q′) is the Fermi level at which those charges tie. Levels are counted from the same method's conduction edge in the perfect cell, with its atoms at rest, so a negative one is in the gap and a positive one in the band. A site that has no such form, as one that traps nothing, has no value. From each method's conduction edge, 29 levels lay on average 0.57 eV higher in r²SCAN than in the RPA with G₀W₀'s edge, and 0.40 higher in HSE06 (19 and 14% of G₀W₀'s gap). DD-PBE0's and HISS's differed from the RPA's by 2 and 5% of it (root mean squares), though their gaps are 17% wider. In a larger sample r²SCAN's offset from the RPA was about 60% greater in Ga₂O₃ than in In-rich films, and HSE06's 35% (from seven and eight levels), so both probably understate a fall in levels with Ga. Shallow forms may ionise in a larger cell, and are commonest in films with little Ga. We found no measured energy of H₂ in such a film, so that is unchecked. In crystalline ZnO, r²SCAN's harmonic H–H stretch was 1.4% under the one that measured lines imply."], "members": [{"member": "cell 1, site 74", "r²SCAN": -0.04, "HSE06": 0.21, "DD-PBE0": 0.21, "HISS": 0.19, "HSE06, relaxed": 0.21}, {"member": "cell 2, site 110", "r²SCAN": -0.07, "HSE06": 0.05, "DD-PBE0": 0.05, "HISS": 0.06, "HSE06, relaxed": 0.05}, {"member": "cell 3, site 101", "r²SCAN": -0.12, "HSE06": -0.04, "DD-PBE0": -0.04, "HISS": -0.06, "HSE06, relaxed": -0.04}, {"member": "cell 5, site 120", "r²SCAN": 0.07, "HSE06": 0.18, "DD-PBE0": 0.17, "HISS": 0.12, "HSE06, relaxed": 0.18}, {"member": "cell 6, site 97", "r²SCAN": 0.27, "HSE06": 0.35, "DD-PBE0": 0.33, "HISS": 0.24, "HSE06, relaxed": 0.34}, {"member": "cell 7, site 122", "r²SCAN": 0.11, "HSE06": 0.22, "DD-PBE0": 0.2, "HISS": 0.14, "HSE06, relaxed": 0.22}, {"member": "cell 8, site 150", "r²SCAN": 0.07, "HSE06": 0.16, "DD-PBE0": 0.14, "HISS": 0.07, "HSE06, relaxed": 0.16}], "agreement": {"margin": 0.05, "all methods": {"on_each_member's_sign": {"agree": 4, "disagree": 1, "too_close_to_tell": 2}, "on_each_pair's_order": {"agree": 11, "disagree": 2, "too_close_to_tell": 8}}, "HSE06 against r²SCAN": {"on_each_member's_sign": {"agree": 4, "disagree": 0, "too_close_to_tell": 3}, "on_each_pair's_order": {"agree": 13, "disagree": 0, "too_close_to_tell": 8}, "mean_difference": 0.12, "mean_absolute_difference_as_percent_of_the_mean_size": 112.0, "mean_absolute_difference_in_changes_between_members_as_percent_of_their_mean_size": 37.2}, "DD-PBE0 against r²SCAN": {"on_each_member's_sign": {"agree": 4, "disagree": 0, "too_close_to_tell": 3}, "on_each_pair's_order": {"agree": 13, "disagree": 1, "too_close_to_tell": 7}, "mean_difference": 0.11, "mean_absolute_difference_as_percent_of_the_mean_size": 102.7, "mean_absolute_difference_in_changes_between_members_as_percent_of_their_mean_size": 42.1}, "HISS against r²SCAN": {"on_each_member's_sign": {"agree": 5, "disagree": 1, "too_close_to_tell": 1}, "on_each_pair's_order": {"agree": 11, "disagree": 2, "too_close_to_tell": 8}, "mean_difference": 0.0671, "mean_absolute_difference_as_percent_of_the_mean_size": 70.7, "mean_absolute_difference_in_changes_between_members_as_percent_of_their_mean_size": 65.2}, "HSE06, relaxed against r²SCAN": {"on_each_member's_sign": {"agree": 4, "disagree": 0, "too_close_to_tell": 3}, "on_each_pair's_order": {"agree": 13, "disagree": 0, "too_close_to_tell": 8}, "mean_difference": 0.119, "mean_absolute_difference_as_percent_of_the_mean_size": 110.7, "mean_absolute_difference_in_changes_between_members_as_percent_of_their_mean_size": 39.0}}}, {"quantity": "the barrier of the lowest hop found at charge 0 (H₂ moves to another place), in eV", "methods_and_checks": ["Plane-wave PAW DFT, in periodic amorphous cells of about 72 metal atoms that a learned potential quenched and r²SCAN relaxed. r²SCAN found the structures, and the hybrids are single points there. DD-PBE0 has 1/ε∞ of exact exchange, and HISS is a double range-separated hybrid. \"HSE06, relaxed\" is no single point, but has each structure converged again in HSE06. At each charge DFT relaxed starting structures about the site, and for a full shell that stayed there a learned potential proposed more. The lowest form at the site was taken, which needn't be the lowest in the cell. Where hops were searched, it then settled, step by step, into any lower minimum that it reaches with its electrons kept, either over less than 0.2 eV or, if that minimum is no hop away, by a way no higher than its lowest hop. Values are for the settled form unless they say otherwise. Only intact H₂ was searched, and a split pair may lie lower. Its turning is treated as a harmonic vibration, which is crude in a wide void. A hop moves an O or H by over 1.5 Å to another site, or changes what an H is bonded to. It keeps any trapped electrons at every minimum and saddle on its way, and in r²SCAN has a barrier back of at least 0.15 eV. Its barrier is r²SCAN's highest saddle over the start, with no zero-point energy or correction for images. Where it has several, those within 0.1 eV of that one were tested too, and some lower ones, as where its prefactor is large. Its rate adds the waiting time over any of them that lengthens the wait by a quarter or more in some method. An untested one may still be the slowest. A rate is along that one way, and counts no time in any minimum but the start. A hop's end may fall further. A single hop may be undone, so these aren't the activation energies of diffusion. A hop is a site's lowest of its sort in r²SCAN, even where the defect would sooner ionise. A site has no value where none of that sort was converged, and may have none where its search suggests a lower one, so those that have one needn't be typical. Nor has it one in a method in which the hop is shallow, with a filled level at its start or a counted saddle over the conduction edge or within 0.3 eV of it. Against the RPA at the same structures, 36 barriers of defects with H were on average 12% lower in r²SCAN, and 7 to 8% in HSE06 and DD-PBE0, while HISS's scattered by 12%. For 24 of bare vacancies, the root mean square difference was 5% in HSE06 and DD-PBE0, 10% in r²SCAN and 14% in HISS. Converged again in cells eight times as large, in r²SCAN at the lower cutoff, 61 barriers moved by 0.10 eV (root mean square; 12% of their mean), and most where the defect rearranges the film widely. Nine more had saddles whose filled level lay over r²SCAN's conduction edge or within 0.3 eV of it, and at least four of those ionised. Even with their electrons kept at the defect, the nine fell by 25% on average (17% in HSE06 at those structures), and two by over 75%. We found no measured barrier or rate that is known to be this defect's, so these values are unchecked. Models of films' anneals and transistors' drift that were built on like calculations have missed their tests against measurements."], "members": [{"member": "cell 1, site 74", "r²SCAN": 0.28, "HSE06": 0.17, "DD-PBE0": 0.16, "HISS": 0.12, "HSE06, relaxed": 0.17}, {"member": "cell 2, site 110", "r²SCAN": 0.91, "HSE06": 0.97, "DD-PBE0": 0.97, "HISS": 1.05, "HSE06, relaxed": 0.97}, {"member": "cell 3, site 101", "r²SCAN": 1.48, "HSE06": 1.5, "DD-PBE0": 1.48, "HISS": 1.49, "HSE06, relaxed": 1.5}, {"member": "cell 5, site 120", "r²SCAN": 0.98, "HSE06": 0.95, "DD-PBE0": 0.95, "HISS": 1.0, "HSE06, relaxed": 0.96}, {"member": "cell 6, site 97", "r²SCAN": 0.25, "HSE06": 0.25, "DD-PBE0": 0.26, "HISS": 0.31, "HSE06, relaxed": 0.26}, {"member": "cell 7, site 122", "r²SCAN": 0.64, "HSE06": 0.62, "DD-PBE0": 0.61, "HISS": 0.59, "HSE06, relaxed": 0.61}, {"member": "cell 8, site 150", "r²SCAN": 0.28, "HSE06": 0.29, "DD-PBE0": 0.29, "HISS": 0.3, "HSE06, relaxed": 0.29}], "agreement": {"margin": 0.05, "all methods": {"on_each_member's_sign": {"agree": 7, "disagree": 0}, "on_each_pair's_order": {"agree": 17, "disagree": 0, "too_close_to_tell": 4}}, "HSE06 against r²SCAN": {"on_each_member's_sign": {"agree": 7, "disagree": 0}, "on_each_pair's_order": {"agree": 17, "disagree": 0, "too_close_to_tell": 4}, "mean_difference": -0.01, "mean_absolute_difference_as_percent_of_the_mean_size": 5.2, "mean_absolute_difference_in_changes_between_members_as_percent_of_their_mean_size": 11.2}, "DD-PBE0 against r²SCAN": {"on_each_member's_sign": {"agree": 7, "disagree": 0}, "on_each_pair's_order": {"agree": 17, "disagree": 0, "too_close_to_tell": 4}, "mean_difference": -0.0143, "mean_absolute_difference_as_percent_of_the_mean_size": 5.4, "mean_absolute_difference_in_changes_between_members_as_percent_of_their_mean_size": 11.5}, "HISS against r²SCAN": {"on_each_member's_sign": {"agree": 7, "disagree": 0}, "on_each_pair's_order": {"agree": 17, "disagree": 0, "too_close_to_tell": 4}, "mean_difference": 0.00571, "mean_absolute_difference_as_percent_of_the_mean_size": 9.5, "mean_absolute_difference_in_changes_between_members_as_percent_of_their_mean_size": 19.8}, "HSE06, relaxed against r²SCAN": {"on_each_member's_sign": {"agree": 7, "disagree": 0}, "on_each_pair's_order": {"agree": 17, "disagree": 0, "too_close_to_tell": 4}, "mean_difference": -0.00857, "mean_absolute_difference_as_percent_of_the_mean_size": 5.4, "mean_absolute_difference_in_changes_between_members_as_percent_of_their_mean_size": 11.2}}}, {"quantity": "the barrier of the lowest hop found at charge 0 (from H₂ to one H on metal and a hydroxyl), in eV", "methods_and_checks": ["Plane-wave PAW DFT, in periodic amorphous cells of about 72 metal atoms that a learned potential quenched and r²SCAN relaxed. r²SCAN found the structures, and the hybrids are single points there. DD-PBE0 has 1/ε∞ of exact exchange, and HISS is a double range-separated hybrid. \"HSE06, relaxed\" is no single point, but has each structure converged again in HSE06. At each charge DFT relaxed starting structures about the site, and for a full shell that stayed there a learned potential proposed more. The lowest form at the site was taken, which needn't be the lowest in the cell. Where hops were searched, it then settled, step by step, into any lower minimum that it reaches with its electrons kept, either over less than 0.2 eV or, if that minimum is no hop away, by a way no higher than its lowest hop. Values are for the settled form unless they say otherwise. Only intact H₂ was searched, and a split pair may lie lower. Its turning is treated as a harmonic vibration, which is crude in a wide void. A hop moves an O or H by over 1.5 Å to another site, or changes what an H is bonded to. It keeps any trapped electrons at every minimum and saddle on its way, and in r²SCAN has a barrier back of at least 0.15 eV. Its barrier is r²SCAN's highest saddle over the start, with no zero-point energy or correction for images. Where it has several, those within 0.1 eV of that one were tested too, and some lower ones, as where its prefactor is large. Its rate adds the waiting time over any of them that lengthens the wait by a quarter or more in some method. An untested one may still be the slowest. A rate is along that one way, and counts no time in any minimum but the start. A hop's end may fall further. A single hop may be undone, so these aren't the activation energies of diffusion. A hop is a site's lowest of its sort in r²SCAN, even where the defect would sooner ionise. A site has no value where none of that sort was converged, and may have none where its search suggests a lower one, so those that have one needn't be typical. Nor has it one in a method in which the hop is shallow, with a filled level at its start or a counted saddle over the conduction edge or within 0.3 eV of it. Against the RPA at the same structures, 36 barriers of defects with H were on average 12% lower in r²SCAN, and 7 to 8% in HSE06 and DD-PBE0, while HISS's scattered by 12%. For 24 of bare vacancies, the root mean square difference was 5% in HSE06 and DD-PBE0, 10% in r²SCAN and 14% in HISS. Converged again in cells eight times as large, in r²SCAN at the lower cutoff, 61 barriers moved by 0.10 eV (root mean square; 12% of their mean), and most where the defect rearranges the film widely. Nine more had saddles whose filled level lay over r²SCAN's conduction edge or within 0.3 eV of it, and at least four of those ionised. Even with their electrons kept at the defect, the nine fell by 25% on average (17% in HSE06 at those structures), and two by over 75%. We found no measured barrier or rate that is known to be this defect's, so these values are unchecked. Models of films' anneals and transistors' drift that were built on like calculations have missed their tests against measurements."], "members": [{"member": "cell 2, site 110", "r²SCAN": 0.58, "HSE06": 0.59, "DD-PBE0": 0.6, "HISS": 0.67, "HSE06, relaxed": 0.58}, {"member": "cell 3, site 101", "r²SCAN": 0.41, "HSE06": 0.42, "DD-PBE0": 0.43, "HISS": 0.46, "HSE06, relaxed": 0.42}, {"member": "cell 5, site 120", "r²SCAN": 0.36, "HSE06": 0.37, "DD-PBE0": 0.38, "HISS": 0.45, "HSE06, relaxed": 0.37}, {"member": "cell 6, site 97", "r²SCAN": 0.27, "HSE06": 0.32, "DD-PBE0": 0.34, "HISS": 0.46, "HSE06, relaxed": 0.34}, {"member": "cell 7, site 122", "r²SCAN": 0.72, "HSE06": 0.73, "DD-PBE0": 0.75, "HISS": 0.88, "HSE06, relaxed": 0.74}, {"member": "cell 8, site 150", "r²SCAN": 0.37, "HSE06": 0.39, "DD-PBE0": 0.41, "HISS": 0.5, "HSE06, relaxed": 0.38}], "agreement": {"margin": 0.05, "all methods": {"on_each_member's_sign": {"agree": 6, "disagree": 0}, "on_each_pair's_order": {"agree": 9, "disagree": 0, "too_close_to_tell": 6}}, "HSE06 against r²SCAN": {"on_each_member's_sign": {"agree": 6, "disagree": 0}, "on_each_pair's_order": {"agree": 11, "disagree": 0, "too_close_to_tell": 4}, "mean_difference": 0.0183, "mean_absolute_difference_as_percent_of_the_mean_size": 4.1, "mean_absolute_difference_in_changes_between_members_as_percent_of_their_mean_size": 7.8}, "DD-PBE0 against r²SCAN": {"on_each_member's_sign": {"agree": 6, "disagree": 0}, "on_each_pair's_order": {"agree": 11, "disagree": 0, "too_close_to_tell": 4}, "mean_difference": 0.0333, "mean_absolute_difference_as_percent_of_the_mean_size": 7.4, "mean_absolute_difference_in_changes_between_members_as_percent_of_their_mean_size": 10.8}, "HISS against r²SCAN": {"on_each_member's_sign": {"agree": 6, "disagree": 0}, "on_each_pair's_order": {"agree": 9, "disagree": 0, "too_close_to_tell": 6}, "mean_difference": 0.118, "mean_absolute_difference_as_percent_of_the_mean_size": 26.2, "mean_absolute_difference_in_changes_between_members_as_percent_of_their_mean_size": 32.2}, "HSE06, relaxed against r²SCAN": {"on_each_member's_sign": {"agree": 6, "disagree": 0}, "on_each_pair's_order": {"agree": 10, "disagree": 0, "too_close_to_tell": 5}, "mean_difference": 0.02, "mean_absolute_difference_as_percent_of_the_mean_size": 4.4, "mean_absolute_difference_in_changes_between_members_as_percent_of_their_mean_size": 12.9}}}]}